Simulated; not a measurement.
{"formula": "SnGe7", "space_group": "P-43m", "property": "dilute substitutional solute", "of": {"solute": "Ga"}, "method": {"name": "r²SCAN supercell, relaxed in a fixed cell and corrected for its strain", "program": "dft", "known_error": "In pure non-magnetic metals, plain r²SCAN missed 22 measured heats of solution by 0.13 eV on average and up to 0.5, 32 changes of volume by 0.6 Å³ and up to 3.8, with transition metals' the worst, and 18 bindings with a vacancy by 0.07 eV and up to 0.2, and all three heats at saturation were 0.3 to 0.7 eV too high; no compound was checked."}, "notes": ["One atom of Ga took the place of one of Sn or Ge in a supercell of 48 atoms that repeats every 10.0 Å, and the atoms were relaxed in the fixed cell. Each of three unlike sites was calculated.", "No site between the atoms was calculated. Each relaxation kept its starting symmetry, so a lower form with less would have been missed. Zero-point motion and the entropy of vibrations are left out.", "An element's sites are numbered in the order in which the structure lists them.", "The values leave out spin–orbit coupling.", "The remaining notes are on the crystal's structure and ground state.", "r²SCAN puts grey tin, the reference for Sn, about 0.1 eV per atom too far below white tin, the metal (against the real difference in Mehl et al., arXiv:2010.07168). So a metal's formation energy can be about 0.1 eV too high for each Sn atom, as our fit to measured intermetallics also finds, with a wide scatter. That changes its energy above the hull only where elemental Sn is a competing phase."], "caution": "Some of these results are doubtful; see the notes after them.", "values": {"replaces": "Sn", "heat_of_solution_from_its_element_eV": -0.2, "chemical_potential_of_the_replaced_atom_for_that_heat_from_its_element_eV": 0.0, "heat_of_solution_at_saturation_eV": -0.2, "change_of_volume_Å3_per_solute_atom": -12.0}, "structure": {"cell": {"a": 5.795}, "sites": [["Sn", "1a", 0, 0, 0], ["Ge", "3c", 0, 0.5, 0.5], ["Ge", "4e", 0.2584, 0.2584, 0.2584]], "relaxed_in": "r²SCAN", "starting_structure": "an ordered model of a disordered alloy, made by putting other elements into a structure from the Materials Project or the Crystallography Open Database and relaxing it with the learned potential PET-OMat"}, "ground_state": {"method": "r²SCAN", "program": "dft", "energy_above_hull_meV_per_atom": 35, "magnetic_order": "none"}, "notes_on_the_results": {"notes": ["Its heat of solution on Sn is −0.20 eV, counted from α-Ga (space group Cmce), so dissolving it gives off heat. That is for the growth of the host that favours the solute most, with a chemical potential, counted from the element at 0 K, of 0.00 eV for Sn, in equilibrium with elemental Ge. It would be −0.05 eV on Ge1 and 0.04 eV on Ge2, in the growth that favours each. None of the compounds of Ga that were calculated would form first in that growth, so the heat at saturation is the same. With little or no cost even then, it may dissolve far beyond the dilute limit, or form a compound that isn't listed. The host lies 35 meV per atom above its competing phases, which set the chemical potentials. Its own atoms' are on average that much higher, and one element's may be several times that, which would shift the heats.", "Relaxing moves the nearest atoms: 4 Ge by 0.15 Å inwards on average. By the cell's stress and the host's bulk modulus, each atom of Ga would shrink the crystal by 12.0 Å³, or 49% of a mean atom's volume. For the fixed cell's strain, 0.02 eV has been taken off its energy there. No moment was put on the solute.", "Only the neutral solute was calculated. The host's bands only touch or overlap slightly, so the real crystal may have a gap, and a charged solute may then cost less.", "The remaining notes are on the crystal's structure and ground state.", "The ground state's bands, in r²SCAN, touch or overlap only slightly, and that functional can close a real gap."]}, "run_times": {"this_property": ["Choice of a supercell: 3 s on 16 vCPUs (AMD EPYC).", "r²SCAN single point, 3 runs (8 atoms, 864 k-points): 65 to 88 s each on 4 vCPUs (AMD EPYC), summing to 3.7 min.", "r²SCAN single point, 3 runs (48 atoms, 144 k-points): 2.7 to 4.5 min each on 16 vCPUs (AMD EPYC), summing to 10 min.", "r²SCAN relaxation in a fixed cell, 6 runs (48 atoms, 18 k-points): from 43 s (4 steps) to 61 s (5 steps) on 16 vCPUs (AMD EPYC), summing to 5.4 min.", "Together these used 4.4 vCPU-hours.", "Its runs, timed or not, include those on the perfect crystal, but not any shared ones behind its elements' energies and its competing phases."]}}